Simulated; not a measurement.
{"formula": "Cs2BaPbF6", "space_group": "Fm-3m", "property": "spin–orbit splittings at the band edges", "method": {"name": "r²SCAN with spin–orbit coupling", "program": "dft", "known_error": "In our tests on 11 semiconductors with no atom heavier than tellurium, r²SCAN's split-off energies were typically 5% under the measured ones (in Carrier and Wei, arXiv:cond-mat/0403409), while its gaps are usually too narrow, and its spin splittings have had only one test against measurement (Sakano et al., arXiv:1205.3005)."}, "notes": ["The bands, and so the gap, were made self-consistent with spin–orbit coupling, with no atom moved.", "The crystal has an inversion, which with time reversal keeps every level twofold, so no band's spins are split.", "Coordinates of k are in the reciprocal axes of the conventional cell.", "The remaining notes are on the crystal's structure and ground state.", "Without spin–orbit coupling, the gap in r²SCAN of a halide of Tl or Pb is typically about 10% too narrow.", "With spin–orbit coupling a gap in r²SCAN is usually too narrow, so it needn't be nearer the real one than the gap without."], "structure": {"cell": {"a": 9.891}, "sites": [["Cs", "8c", 0.25, 0.25, 0.25], ["Ba", "4a", 0, 0, 0], ["Pb", "4b", 0.5, 0.5, 0.5], ["F", "24e", 0.2555, 0, 0]], "relaxed_in": "r²SCAN", "starting_structure": "a calculated one from the Alexandria database"}, "values": {"r²SCAN_gap_without_the_coupling_eV": 4.97, "r²SCAN_gap_with_the_coupling_eV": 4.64, "valence_top_at": "L", "conduction_bottom_at": "near k = (0.42, 0, 0)", "valence_spin_splitting_meV": 0, "valence_spin_splitting_coefficient_α_eV_Å": 0, "conduction_spin_splitting_meV": 0, "conduction_spin_splitting_coefficient_α_eV_Å": 0}, "ground_state": {"method": "r²SCAN", "program": "dft", "energy_above_hull_meV_per_atom": 56, "magnetic_order": "none"}, "notes_on_the_results": {"notes": ["Without the coupling, neither edge is a threefold level that lies clear of the other bands, so no split-off energy is given."]}, "run_times": {"this_property": ["r²SCAN+SOC single point with band energies (10 atoms, 4×4×4 k-mesh, with a search for the band edges over many further k-points): 7 s on 16 vCPUs (Intel Xeon)."]}}